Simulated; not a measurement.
{"formula": "Li2MoO4", "space_group": "R-3", "property": "the electronic and static permittivities, Born charges and optical vibrations at Γ", "method": {"name": "the dielectric response, starting from the crystal as relaxed in RPBE", "program": "our DFT code", "run_in": "RPBE", "as_run": ["Our DFT code calculated the response to a field and the vibrations at Γ by perturbation theory in RPBE, for the relaxed crystal."], "by_quantity": ["birefringence: RPBE, of the electrons alone, at long wavelengths; in size", "refractive index: RPBE, of the electrons alone, at long wavelengths"], "in_general": "Perturbation theory gives the electronic permittivity and, except in most magnets, the Born charges. Where it can't take the ground state's functional, another stands in. Harmonic vibrations give the ions' part. Against measurements, r²SCAN's electronic permittivity was typically 5% off (HSE06's 2%), at worst 31% high or 66% low, and the top frequency 3%. Across 120 crystals, r²SCAN's static permittivity was typically 4% off below 20, and 21% above. Our DFT code gives the electrons' response and force constants. A repeat uses VASP. Our own scripts take slopes where runs give only forces or Berry phases, impose symmetry and sum rules, find the modes, and apply Gonze and Lee's formulas."}, "notes": ["Our DFT code calculated the response to a field and the vibrations at Γ by perturbation theory in RPBE, for the relaxed crystal."], "structure": {"cell": {"a": 14.778, "c": 9.861}, "sites": [["Li", "18f", 0.0164, 0.2104, 0.4146], ["Li", "18f", 0.017, 0.2107, 0.085], ["Mo", "18f", 0.0141, 0.2102, 0.7501], ["O", "18f", 0.0014, 0.324, 0.7491], ["O", "18f", 0.0814, 0.2082, 0.6005], ["O", "18f", 0.0812, 0.2089, 0.9003], ["O", "18f", 0.0979, 0.2116, 0.2494]], "relaxed_in": "RPBE", "starting_structure": "a measured one from the Crystallography Open Database"}, "values": {"electronic_permittivity": 2.71, "static_permittivity": 5.8, "refractive_index": 1.646, "birefringence": 0.008, "lowest_optical_vibration_at_Γ_in_cm⁻¹": 61, "highest_vibration_at_Γ_without_the_longitudinal_shift_in_cm⁻¹": 879, "highest_vibration_at_Γ_with_the_longitudinal_shift_in_cm⁻¹": 889}, "notes_on_the_results": {"notes": ["Electronic permittivity ε∞, with the ions held: 2.70 in the plane of a and b and 2.73 along c, with a mean of 2.71. Well below the gap and above the vibrations, the mean gives a refractive index of 1.646, and the birefringence is 0.008, with the higher index for a field along c.", "Born charges in e, as means over directions, with their range over an element's sites: Li +1.20 to +1.21, Mo +3.35, O −1.46 to −1.42.", "Static permittivity, with the ions free and the cell held: 5.58 in the plane of a and b and 6.11 along c, with a mean of 5.76. Of the 3.05 that the ions add to the mean, 0.63 comes from the vibration at 363 cm⁻¹ (kinetic energy 51% Li and 48% O), 0.44 from that at 302 cm⁻¹ (54% O and 45% Li) and 0.32 from that at 796 cm⁻¹ (79% O and 21% Mo). The lowest vibration that adds 0.1 or more is at 272 cm⁻¹ (62% Li, 27% O and 11% Mo), and adds 0.12. The polar vibrations' mean frequency, weighted by what each adds and taken over inverse squares, is 357 cm⁻¹. That leaves out those under 265 cm⁻¹, which together add only 0.08.", "Optical vibrations at Γ, without the longitudinal shift, run from 61 to 879 cm⁻¹, and number 123. The lowest one's kinetic energy is 51% Mo and 45% O, and the highest one's 98% O. With the field that a long polar wave brings, the highest frequency in any direction is 889 cm⁻¹, and that vibration's kinetic energy is 80% O and 18% Mo."]}, "run_times": {"this_calculation": ["Our DFT code, RPBE DFPT Γ-point phonons, permittivity and Born charges with their ground state (42 atoms, 3×3×3 k-mesh, 3×3×3 k-mesh for the density and further k-points of its own for the field's response): 1.7 min on 16 vCPUs (Intel Xeon)."]}}